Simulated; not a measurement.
{"formula": "MgCrRh4In2", "space_group": "P4/mmm", "property": "Bader charges", "method": {"name": "r²SCAN, with Bader's analysis of the density", "program": "our DFT code", "known_error": "In our tests on over 100 crystals, our DFT code's and VASP's mean charges of an element differed by 0.01 e in the median, and by about 0.3 e at most, in perchlorates, where our DFT code's match a calculation with all the electrons."}, "notes": ["Sites are numbered by element in the order of the structure's list, and are given only where an element's atoms differ by 0.05 e or more.", "A Bader charge is not an oxidation state: in a salt it's usually smaller, and in an alloy it also counts how the atoms share the space.", "Our own script averages the atoms' charges, and gives any maximum of the density on a bond between two like atoms of a non-metal or metalloid to those atoms.", "Electrons between the atoms, as in an electride, count as an atom's unless the density has a maximum there.", "The remaining notes are on the crystal's structure and ground state.", "r²SCAN puts the magnetic metals Cr, Fe and Co too low in energy beside many of their compounds, so one that has been made can seem unstable, most of all where that element is among its competing phases.", "r²SCAN can give a metal moments that are too large, or that the real one lacks, and can choose the wrong order."], "values": {"mean_charges_e": {"Mg": 1.61, "Cr": 0.96, "Rh": -0.92, "In": 0.56}, "charges_of_unlike_sites_e": {"In1": 0.63, "In2": 0.49}, "mean_basin_volumes_Å3": {"Mg": 5.2, "Cr": 10.7, "Rh": 19.2, "In": 15.0}}, "structure": {"cell": {"a": 4.427, "c": 6.267}, "sites": [["Mg", "1a", 0, 0, 0], ["Cr", "1d", 0.5, 0.5, 0.5], ["Rh", "4i", 0, 0.5, 0.2555], ["In", "1b", 0, 0, 0.5], ["In", "1c", 0.5, 0.5, 0]], "relaxed_in": "r²SCAN", "starting_structure": "a calculated one from the Open Quantum Materials Database"}, "ground_state": {"method": "r²SCAN", "program": "our DFT code", "energy_above_hull_meV_per_atom": 18, "magnetic_order": "antiferromagnetic"}, "run_times": {"this_property": ["Our DFT code, r²SCAN single point with Bader charges (16 atoms, 360 k-points, spin-polarised): 50 s on 16 vCPUs (AMD EPYC)."]}}